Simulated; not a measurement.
{"material": "amorphous SiO₂/largely crystalline HfO₂ with an oxide layer of 75% Gd and 25% V", "family": "dipole layers between amorphous silica and largely crystalline hafnia", "design": {"dopant": "V", "codopant": "Gd", "share": 75}, "added_cations_1e14_per_cm2": {"Gd": 5.44, "V": 1.81}, "method": "Learned potentials made this structure. NEP89 quenched the two films, and PET-MAD relaxed them, and then, with every mass set to 25 u, melted the middle of the stack at 5000 K, held it at 3200 K for 4.5 ps, cooled it to 1400 K in 9 ps and then to 100 K, and relaxed it. r²SCAN in VASP at 420 eV (PAW, Γ point, dipole correction) then relaxed it for up to 12 steps, towards 0.12 eV/Å. Atoms tagged 0 stayed where the potentials put them, and those tagged 2 moved as one body. A threshold shift is the vacuum step of a blank, which is the same stack with a layer of HfO₂, less this stack's. The learned potential is poor for open 4f shells, so it melted Y in place of Gd, and only the DFT relaxation tells the two apart. There Gd is trivalent, with its 4f electrons held in the core, so their levels are left out of the gap. Our DFT code has no PAW file of Eu, Gd or Yb with 4f in the core, so VASP calculated these cells. The undoped ones are our DFT code's.", "check_against_measurements": "This method missed its check: for six elements, differences between mean shifts were 0.32 V off, where 0.25 was allowed and predicting no change gives 0.44. That supports a large change's direction, and not its size. The other quantities are unchecked. Measured with Gd alone, in other stacks: about −0.35 V from a cap of unknown dose, though +0.11 V without the gate's silicon overlayer (Caraveo-Frescas et al., Applied Physics Letters, 2012). No measured shift was compared for V.", "limits": "There is no silicon channel, gate metal or fixed charge, and the layer was put at the interface by hand. The potentials have no explicit long-range electrostatics. PET-MAD's energies favour large dipoles more than r²SCAN's do, so it probably exaggerates differences between layers. The slab's free faces can set its gap. The melt's height is fixed by an assumed volume for each oxide, which the added thickness mostly repeats.", "note": "This is one small glass. Its step scatters from glass to glass by 0.6 to 1.2 V, depending on the layer, so only the mean of many is a prediction. A state's shares are of its weight inside VASP's PAW spheres, and another division would give other shares.", "zero_of_the_shifts": "The blank only adds HfO₂ to HfO₂, which should shift nothing, yet its vacuum step lies 0.26 ± 0.05 V from that of the stack with no layer, for an unknown cause. So the zero of these shifts is unsure by about that much, and those from the blank were mostly more negative than the measured ones.", "threshold_shift_of_all_cells_V": {"mean": -0.349, "standard_error": 0.066, "cells": 128, "mean_from_the_stack_with_no_layer": -0.084}, "r2SCAN": {"vacuum_step_hafnia_less_silica_eV": -2.447, "slab_gap_eV": 1.981, "highest_filled_state_shares": {"Si": 0.0, "O": 0.96, "Hf": 0.0, "Gd": 0.04, "V": 0.0}, "lowest_empty_state_shares": {"Si": 0.0, "O": 0.19, "Hf": 0.01, "Gd": 0.02, "V": 0.77}, "threshold_shift_V": 0.472, "largest_force_left_eV_per_angstrom": 0.21, "dopants": {"Gd": {"effective_coordination_number": 5.51, "oxygen_bond_angstrom": 2.309, "share_of_its_oxygens_on_Si": 0.59, "share_of_its_oxygens_on_Hf": 0.37}, "V": {"effective_coordination_number": 3.79, "oxygen_bond_angstrom": 1.716, "share_of_its_oxygens_on_Si": 0.25, "share_of_its_oxygens_on_Hf": 0.25}}, "Si_O_Si_bridges": 40, "oxygens_on_one_Si": 16, "O_O_bonds": 0}, "structure_from_the_learned_potentials": {"cell_angstrom": [10.5, 10.5, 30.0], "elements": "Si Si O O O Si O Si Si O O Si O O Si O O O O O O Si O O Si Si Si Si O O O Si O O O O Si O Si O O O O O Si O O O Si O O Si O Si O O Si O O O Si O Si O O O O O Si O Si O O O O Hf O Hf O Hf O O Hf O Hf Hf O O Hf O O O Hf O Hf O Hf O O O Hf O Hf O Hf Hf O Hf O O O O O O O O O O O O Hf O O O O Hf Hf O O Hf O O O Hf Hf Hf O Hf O O Hf O O O Gd Gd V O O O O O O O Gd O O O Gd O Gd Gd O V O O", "tags": "0110110001000111101101101011110110011101111111001001001110100000110001002121111122221222211212122111112211122121112121212212121212222122211122111111111111111111111111", "positions_angstrom": [[5.265, 9.789, 6.484], [7.508, 5.8, 9.542], [5.879, 7.944, 12.892], [4.364, 3.748, 6.888], [8.561, 5.078, 10.553], [8.323, 5.299, 14.086], [2.082, 4.79, 7.539], [4.171, 7.804, 8.497], [0.012, 1.104, 7.211], [5.206, 10.366, 11.08], [4.382, 6.175, 8.216], [0.307, 8.926, 6.219], [2.952, 1.602, 7.694], [10.182, 1.51, 13.615], [9.755, 8.905, 11.563], [8.148, 2.628, 9.473], [5.076, 5.485, 12.087], [5.263, 8.869, 7.861], [9.698, 2.905, 11.42], [8.459, 9.292, 12.441], [6.665, 4.502, 9.009], [3.814, 9.718, 10.714], [1.784, 2.919, 9.442], [0.81, 10.486, 6.322], [0.617, 6.664, 17.251], [8.231, 9.89, 6.456], [3.069, 9.418, 13.512], [6.247, 6.634, 12.094], [1.57, 4.74, 12.967], [1.694, 10.39, 13.747], [0.596, 0.721, 8.709], [5.207, 3.894, 12.275], [9.026, 3.878, 13.75], [3.448, 6.298, 5.848], [4.139, 8.991, 5.558], [0.188, 7.821, 12.297], [0.827, 0.762, 12.655], [5.734, 3.481, 13.809], [2.056, 1.378, 9.027], [2.969, 9.083, 11.971], [9.372, 8.386, 10.033], [2.824, 8.187, 14.56], [6.673, 6.812, 10.503], [0.323, 10.463, 18.749], [9.277, 3.72, 10.065], [1.709, 2.044, 12.29], [1.498, 8.148, 5.428], [10.365, 4.466, 9.015], [9.045, 2.507, 12.852], [6.758, 9.815, 5.797], [2.825, 8.132, 7.639], [6.551, 3.041, 9.637], [8.307, 6.558, 8.308], [2.994, 7.885, 6.031], [3.979, 8.254, 9.989], [2.846, 0.326, 9.972], [2.365, 3.364, 13.034], [8.932, 0.849, 6.847], [0.166, 10.351, 11.527], [9.318, 9.075, 5.53], [3.603, 5.219, 7.108], [0.397, 2.699, 7.1], [4.455, 2.186, 7.495], [5.073, 0.924, 6.658], [6.192, 3.15, 11.225], [5.263, 1.567, 17.875], [5.297, 2.321, 8.894], [10.45, 8.149, 7.637], [1.056, 3.74, 8.209], [7.422, 5.791, 12.872], [9.045, 8.014, 8.467], [8.076, 9.159, 7.889], [2.065, 5.671, 24.512], [1.953, 9.856, 20.949], [9.061, 5.671, 24.509], [6.018, 0.004, 16.894], [7.35, 4.972, 15.423], [3.778, 5.717, 20.364], [7.002, 4.502, 18.755], [7.354, 0.737, 20.511], [9.054, 2.861, 24.568], [2.06, 0.42, 24.518], [0.312, 1.712, 24.146], [0.316, 0.459, 22.563], [2.118, 8.509, 19.415], [9.067, 9.55, 23.049], [9.066, 0.422, 24.52], [0.311, 3.185, 22.76], [3.813, 6.961, 24.145], [3.805, 9.785, 19.146], [5.833, 8.328, 17.205], [5.562, 8.11, 24.572], [7.221, 5.683, 20.33], [5.558, 0.42, 24.505], [0.294, 0.924, 20.57], [7.321, 0.453, 22.562], [2.064, 4.298, 23.041], [2.696, 3.06, 14.642], [5.084, 3.693, 16.507], [3.804, 4.415, 18.76], [5.45, 3.315, 18.875], [5.639, 9.773, 20.969], [9.058, 4.296, 23.043], [7.299, 5.707, 22.562], [9.063, 8.822, 18.828], [3.754, 0.742, 20.497], [2.082, 1.794, 20.271], [5.556, 4.3, 23.045], [2.065, 2.863, 24.569], [9.131, 5.09, 20.781], [2.063, 8.113, 24.57], [1.01, 5.578, 18.43], [1.912, 2.189, 17.226], [5.554, 1.842, 20.397], [7.317, 8.431, 22.76], [9.023, 1.856, 20.357], [5.558, 5.668, 24.523], [7.03, 10.124, 18.821], [3.801, 0.451, 22.557], [4.133, 10.044, 16.432], [5.564, 9.542, 23.041], [5.555, 2.861, 24.569], [2.033, 4.601, 20.937], [3.814, 8.427, 22.752], [5.497, 6.918, 20.615], [3.808, 1.711, 24.138], [3.722, 7.916, 16.571], [3.81, 3.175, 22.744], [5.498, 4.45, 20.862], [7.312, 6.96, 24.146], [0.316, 8.431, 22.75], [0.317, 5.708, 22.558], [7.305, 3.181, 22.75], [0.511, 5.853, 20.432], [0.316, 6.964, 24.14], [2.064, 9.549, 23.043], [3.817, 5.704, 22.561], [5.596, 8.454, 19.366], [1.711, 7.971, 17.378], [2.264, 7.078, 20.746], [7.308, 1.714, 24.141], [9.068, 8.111, 24.572], [6.983, 1.957, 15.879], [7.787, 1.571, 13.159], [2.86, 1.012, 15.412], [1.016, 6.619, 13.77], [0.512, 1.18, 17.348], [4.228, 10.474, 13.878], [6.97, 9.847, 15.114], [3.923, 6.113, 16.083], [9.236, 6.527, 14.572], [0.715, 0.208, 16.02], [8.668, 9.558, 16.928], [3.833, 7.344, 18.736], [8.781, 0.665, 15.24], [9.595, 7.236, 17.322], [9.595, 1.95, 17.006], [9.007, 9.81, 20.771], [7.832, 7.81, 15.903], [3.74, 3.322, 12.179], [2.752, 4.44, 16.674], [6.443, 10.073, 12.791], [0.12, 7.815, 19.688], [6.321, 3.497, 15.424], [7.597, 7.513, 19.342], [1.094, 5.868, 15.927]]}, "structure_after_r2SCAN": {"cell_angstrom": [10.5, 10.5, 30.0], "elements": "Si Si O O O Si O Si Si O O Si O O Si O O O O O O Si O O Si Si Si Si O O O Si O O O O Si O Si O O O O O Si O O O Si O O Si O Si O O Si O O O Si O Si O O O O O Si O Si O O O O Hf O Hf O Hf O O Hf O Hf Hf O O Hf O O O Hf O Hf O Hf O O O Hf O Hf O Hf Hf O Hf O O O O O O O O O O O O Hf O O O O Hf Hf O O Hf O O O Hf Hf Hf O Hf O O Hf O O O Gd Gd V O O O O O O O Gd O O O Gd O Gd Gd O V O O", "tags": "0110110001000111101101101011110110011101111111001001001110100000110001002121111122221222211212122111112211122121112121212212121212222122211122111111111111111111111111", "positions_angstrom": [[5.265, 9.789, 6.484], [7.506, 5.803, 9.534], [5.995, 7.884, 12.992], [4.364, 3.748, 6.888], [8.566, 5.088, 10.542], [8.324, 5.292, 14.047], [2.082, 4.79, 7.539], [4.171, 7.804, 8.497], [0.012, 1.104, 7.211], [5.227, 10.318, 11.002], [4.382, 6.175, 8.216], [0.307, 8.926, 6.219], [2.952, 1.602, 7.694], [10.17, 1.506, 13.595], [9.74, 8.922, 11.546], [8.143, 2.625, 9.476], [5.046, 5.496, 12.084], [5.263, 8.869, 7.861], [9.685, 2.922, 11.424], [8.496, 9.312, 12.51], [6.665, 4.502, 9.009], [3.803, 9.708, 10.682], [1.788, 2.92, 9.445], [0.81, 10.486, 6.322], [0.394, 6.583, 17.185], [8.231, 9.89, 6.456], [3.028, 9.41, 13.5], [6.262, 6.599, 12.093], [1.533, 4.701, 12.878], [1.648, 10.362, 13.72], [0.596, 0.721, 8.709], [5.2, 3.902, 12.277], [9.039, 3.864, 13.794], [3.448, 6.298, 5.848], [4.139, 8.991, 5.558], [0.209, 7.826, 12.208], [0.796, 0.752, 12.63], [5.722, 3.533, 13.821], [2.056, 1.378, 9.027], [2.994, 9.085, 11.962], [9.322, 8.406, 10.035], [2.75, 8.171, 14.528], [6.668, 6.812, 10.506], [0.148, 10.299, 18.704], [9.273, 3.724, 10.056], [1.708, 2.01, 12.262], [1.498, 8.148, 5.428], [10.365, 4.466, 9.015], [9.039, 2.518, 12.853], [6.758, 9.815, 5.797], [2.825, 8.132, 7.639], [6.547, 3.042, 9.637], [8.307, 6.558, 8.308], [2.994, 7.885, 6.031], [3.945, 8.23, 9.989], [2.84, 0.33, 9.98], [2.344, 3.34, 12.997], [8.932, 0.849, 6.847], [0.145, 10.358, 11.489], [9.318, 9.075, 5.53], [3.603, 5.219, 7.108], [0.397, 2.699, 7.1], [4.455, 2.186, 7.495], [5.073, 0.924, 6.658], [6.185, 3.163, 11.227], [5.038, 1.522, 17.671], [5.297, 2.321, 8.894], [10.45, 8.149, 7.637], [1.056, 3.74, 8.209], [7.416, 5.668, 12.798], [9.045, 8.014, 8.467], [8.076, 9.159, 7.889], [1.818, 5.605, 24.424], [1.717, 9.761, 20.89], [8.813, 5.605, 24.42], [5.828, -0.112, 16.854], [7.322, 5.086, 15.394], [3.543, 5.629, 20.287], [6.8, 4.4, 18.705], [7.103, 0.646, 20.432], [8.806, 2.795, 24.48], [1.812, 0.354, 24.43], [0.064, 1.646, 24.058], [0.068, 0.393, 22.474], [1.871, 8.42, 19.356], [8.82, 9.484, 22.96], [8.818, 0.356, 24.432], [0.064, 3.119, 22.672], [3.565, 6.894, 24.056], [3.558, 9.698, 19.094], [5.631, 8.23, 17.162], [5.315, 8.044, 24.483], [6.983, 5.592, 20.259], [5.311, 0.354, 24.416], [0.035, 0.807, 20.492], [7.073, 0.387, 22.474], [1.816, 4.232, 22.953], [2.612, 3.054, 14.622], [5.018, 3.77, 16.508], [3.592, 4.334, 18.695], [5.233, 3.236, 18.745], [5.399, 9.684, 20.897], [8.811, 4.23, 22.954], [7.051, 5.641, 22.474], [8.832, 8.707, 18.762], [3.493, 0.656, 20.42], [1.809, 1.677, 20.18], [5.308, 4.234, 22.957], [1.818, 2.796, 24.481], [8.885, 4.998, 20.731], [1.815, 8.047, 24.482], [0.772, 5.498, 18.37], [1.798, 2.075, 17.234], [5.304, 1.73, 20.235], [7.07, 8.365, 22.671], [8.772, 1.734, 20.25], [5.311, 5.602, 24.435], [6.777, 10.032, 18.761], [3.553, 0.385, 22.469], [3.944, 9.917, 16.421], [5.316, 9.476, 22.953], [5.308, 2.795, 24.481], [1.797, 4.521, 20.864], [3.566, 8.361, 22.663], [5.26, 6.821, 20.543], [3.56, 1.645, 24.05], [3.531, 7.848, 16.544], [3.562, 3.109, 22.655], [5.261, 4.365, 20.789], [7.065, 6.894, 24.058], [0.068, 8.365, 22.661], [0.07, 5.642, 22.469], [7.058, 3.115, 22.662], [0.271, 5.76, 20.353], [0.068, 6.898, 24.052], [1.817, 9.482, 22.955], [3.57, 5.638, 22.472], [5.365, 8.355, 19.308], [1.492, 7.88, 17.323], [2.018, 6.979, 20.665], [7.061, 1.648, 24.052], [8.82, 8.044, 24.484], [6.978, 2.069, 15.876], [7.762, 1.598, 13.166], [2.773, 0.99, 15.411], [1.015, 6.608, 13.692], [0.391, 1.071, 17.349], [4.191, 10.459, 13.878], [6.799, 9.884, 15.105], [3.73, 6.066, 16.001], [9.2, 6.575, 14.452], [0.559, 0.142, 15.966], [8.465, 9.493, 16.903], [3.604, 7.269, 18.686], [8.69, 0.648, 15.207], [9.374, 7.164, 17.256], [9.483, 1.89, 17.037], [8.764, 9.719, 20.702], [7.656, 7.751, 15.738], [3.747, 3.292, 12.198], [2.551, 4.382, 16.593], [6.435, 10.093, 12.742], [-0.123, 7.704, 19.633], [6.294, 3.582, 15.445], [7.362, 7.422, 19.306], [0.898, 5.799, 15.864]]}, "run_times": ["melt and quench of 2 cells with the learned potential PET-MAD, 64 runs (166 atoms): 2,123 to 7,068 s each on 4 vCPUs (AMD EPYC, Intel Xeon).", "r²SCAN relaxation in VASP, 128 runs (166 atoms): 1,186 to 7,533 s each on 16 vCPUs (AMD EPYC, Intel Xeon).", "HSE06 single point in VASP, 4 runs (166 atoms): 1,596 to 2,105 s each on 16 vCPUs (AMD EPYC)."]}